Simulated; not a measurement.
{"formula": "C19H16N2OS", "space_group": "P1", "property": "orbital make-up of the electronic states", "method": {"name": "r²SCAN+rVV10, with Löwdin's projections of the states", "program": "our DFT code", "known_error": "In our tests on 61 crystals, our DFT code and VASP agreed within 0.05 eV on a centre and 1 point on a share nine times in ten, but another choice of orbitals often changes a share by 10 to 60% of itself, and typically moves a centre by 0.1 eV, or by 0.3 for an early metal's d and 0.7 for a metal's p."}, "notes": ["Our DFT code projects the states on free atoms' orbitals, made orthogonal by Löwdin's method, and our own script averages over energy, so counts and shares are approximate.", "A shell's centre is the mean energy of the middle 80% of its filled states, over all its element's atoms, and its marks are the means around their 10% and 90% points. Its count includes its share of the bonds, so a formally empty shell has one too.", "What a shell has below the lowest energy that is counted, as in the 2s bands of N, O and F, is left out, so its count can be short.", "Energies are from the valence-band top, and states are counted down to −12 eV. A shell may have gaps between its marks, so its centre is a mean and needn't be a level. Weight in a distant band can pull a mark far out, and the centre too.", "The shares of the highest filled and the lowest empty state are means over any states that are degenerate with them. Those within 0.3 eV can differ, since a flatter band nearby can outweigh that state.", "The rest of the states lies in shells that aren't named, such as most elements' outer s, or in no orbital, as between the atoms.", "The remaining notes are on the crystal's structure and ground state.", "In a crystal of molecules, the gap in r²SCAN+rVV10 was typically 35 to 45% narrower than by G₀W₀ in our tests."], "structure": {"cell": {"a": 4.389, "b": 6.881, "c": 12.756, "alpha": 76.65, "beta": 87.67, "gamma": 85.85}, "sites": [["C", "1a", 0, 0, 0], ["C", "1a", 0.002, 0.238, 0.3586], ["C", "1a", 0.1258, 0.6887, 0.945], ["C", "1a", 0.151, 0.8077, 0.0219], ["C", "1a", 0.2776, 0.496, 0.963], ["C", "1a", 0.3244, 0.7298, 0.1148], ["C", "1a", 0.4447, 0.425, 0.0542], ["C", "1a", 0.4684, 0.5419, 0.1308], ["C", "1a", 0.4999, 0.7127, 0.4285], ["C", "1a", 0.513, 0.6737, 0.5519], ["C", "1a", 0.5353, 0.8848, 0.5731], ["C", "1a", 0.6356, 0.9963, 0.7381], ["C", "1a", 0.6772, 0.896, 0.3902], ["C", "1a", 0.7048, 0.9932, 0.4736], ["C", "1a", 0.8106, 0.9713, 0.2898], ["C", "1a", 0.8155, 0.9339, 0.839], ["C", "1a", 0.8311, 0.0637, 0.9093], ["C", "1a", 0.8664, 0.1637, 0.4592], ["C", "1a", 0.9732, 0.1428, 0.2746], ["H", "1a", 0.0231, 0.097, 0.0548], ["H", "1a", 0.0829, 0.2029, 0.1974], ["H", "1a", 0.1338, 0.3693, 0.346], ["H", "1a", 0.258, 0.4089, 0.9029], ["H", "1a", 0.2619, 0.743, 0.4035], ["H", "1a", 0.3404, 0.8209, 0.1732], ["H", "1a", 0.3071, 0.9588, 0.5774], ["H", "1a", 0.3124, 0.6018, 0.5919], ["H", "1a", 0.5599, 0.2767, 0.0687], ["H", "1a", 0.5947, 0.5824, 0.3999], ["H", "1a", 0.6016, 0.4815, 0.2021], ["H", "1a", 0.7209, 0.4311, 0.6349], ["H", "1a", 0.715, 0.2111, 0.8884], ["H", "1a", 0.7953, 0.895, 0.2247], ["H", "1a", 0.8255, 0.7483, 0.7002], ["H", "1a", 0.8924, 0.2369, 0.5246], ["O", "1a", 0.7849, 0.5567, 0.5895], ["N", "1a", 0.6814, 0.8716, 0.6736], ["N", "1a", 0.9594, 0.7548, 0.8552], ["S", "1a", 0.3965, 0.2024, 0.7127]], "relaxed_in": "r²SCAN+rVV10", "starting_structure": "a measured one from the Crystallography Open Database"}, "values": {"filled_shells": {"C 2p": {"electrons_per_atom": 2.8, "centre_eV": -5.03, "lower_mark_eV": -9.6, "upper_mark_eV": -1.3}, "H 1s": {"electrons_per_atom": 0.7, "centre_eV": -6.0, "lower_mark_eV": -9.9, "upper_mark_eV": -2.9}, "O 2p": {"electrons_per_atom": 4.7, "centre_eV": -3.98, "lower_mark_eV": -8.7, "upper_mark_eV": -1.2}, "N 2p": {"electrons_per_atom": 3.5, "centre_eV": -4.87, "lower_mark_eV": -9.8, "upper_mark_eV": -1.0}, "S 3p": {"electrons_per_atom": 4.4, "centre_eV": -1.24, "lower_mark_eV": -4.8, "upper_mark_eV": 0.0}}, "shares_within_0.3_eV_of_the_valence_band_top_percent": {"S 3p": 83, "C 2p": 9, "N 2p": 3, "O 2p": 1, "the rest": 3}, "shares_within_0.3_eV_of_the_conduction_band_bottom_percent": {"C 2p": 62, "N 2p": 24, "S 3p": 9, "H 1s": 1, "the rest": 4}, "shares_of_the_highest_filled_state_percent": {"S 3p": 83, "C 2p": 6, "N 2p": 4, "O 2p": 3, "the rest": 3}, "shares_of_the_lowest_empty_state_percent": {"C 2p": 64, "N 2p": 24, "S 3p": 8, "H 1s": 1, "the rest": 4}}, "ground_state": {"method": "r²SCAN+rVV10", "program": "our DFT code", "energy_above_hull_meV_per_atom": 185, "magnetic_order": "none"}, "run_times": {"this_property": ["Our DFT code, r²SCAN+rVV10 single point with density of states (39 atoms, 72 k-points, 585-point k-mesh for the density of states): 2.2 min on 16 vCPUs (AMD EPYC)."]}}